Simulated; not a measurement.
{"formula": "NbVO5", "space_group": "Pnma", "property": "Raman spectrum", "method": {"name": "harmonic modes at Γ, from force constants, Born charges and Raman tensors by perturbation theory in r²SCAN, with Placzek's formula for a powder's areas at 532 nm and 300 K, off resonance", "program": "The DFT code, with our own scripts for the modes, their symmetries and their areas", "known_error": "In our tests on 40 insulators, half of 110 measured Raman lines were met within 1.4%, and nine in ten within 7%; none of those crystals had an imaginary mode at Γ."}, "notes": ["Strongest means of largest area. Widths aren't calculated, and a narrow line may stand taller.", "Only a few kinds of bond are examined in naming a mode's motion, so it may also stretch others.", "The remaining notes are on the crystal's structure and ground state.", "In our tests on thirteen oxides of pentavalent V, the gap in r²SCAN was from 13% narrower than the measured one to 30% wider, and more often wider."], "caution": "Some of these results are doubtful; see the notes after them.", "values": {"lines_allowed_by_symmetry": 36, "strongest_line_cm-1": null, "strongest_line_percent_of_area": null, "strongest_line_efficiency_1e-9_per_cm_per_sr": null, "total_efficiency_1e-9_per_cm_per_sr": null, "lines": [{"frequency_cm-1": 62, "symmetry": "B2g", "area_percent_of_strongest": null, "kinetic_energy_and_motion": "O 85%; turns VO₄ groups"}, {"frequency_cm-1": 77, "symmetry": "B1g", "area_percent_of_strongest": null, "kinetic_energy_and_motion": "O 100%; turns VO₄ groups"}, {"frequency_cm-1": 85, "symmetry": "B3g", "area_percent_of_strongest": null, "kinetic_energy_and_motion": "O 81%, V 18%; turns VO₄ groups"}, {"frequency_cm-1": 88, "symmetry": "B1g", "area_percent_of_strongest": null, "kinetic_energy_and_motion": "O 79%, V 20%"}, {"frequency_cm-1": 107, "symmetry": "Ag", "area_percent_of_strongest": null, "kinetic_energy_and_motion": "Nb 53%, V 29%, O 18%"}, {"frequency_cm-1": 122, "symmetry": "B3g", "area_percent_of_strongest": null, "kinetic_energy_and_motion": "O 96%; turns VO₄ groups"}, {"frequency_cm-1": 133, "symmetry": "Ag", "area_percent_of_strongest": null, "kinetic_energy_and_motion": "O 73%, Nb 16%"}, {"frequency_cm-1": 181, "symmetry": "B2g", "area_percent_of_strongest": null, "kinetic_energy_and_motion": "Nb 36%, V 35%, O 29%; shifts VO₄ groups"}, {"frequency_cm-1": 199, "symmetry": "B3g", "area_percent_of_strongest": null, "kinetic_energy_and_motion": "O 83%"}, {"frequency_cm-1": 212, "symmetry": "Ag", "area_percent_of_strongest": null, "kinetic_energy_and_motion": "O 86%"}, {"frequency_cm-1": 219, "symmetry": "B1g", "area_percent_of_strongest": null, "kinetic_energy_and_motion": "O 88%"}, {"frequency_cm-1": 242, "symmetry": "B2g", "area_percent_of_strongest": null, "kinetic_energy_and_motion": "O 54%, V 25%, Nb 21%"}, {"frequency_cm-1": 268, "symmetry": "Ag", "area_percent_of_strongest": null, "kinetic_energy_and_motion": "O 52%, Nb 26%, V 22%"}, {"frequency_cm-1": 299, "symmetry": "B1g", "area_percent_of_strongest": null, "kinetic_energy_and_motion": "Nb 89%"}, {"frequency_cm-1": 299, "symmetry": "B2g", "area_percent_of_strongest": null, "kinetic_energy_and_motion": "O 58%, Nb 40%"}, {"frequency_cm-1": 302, "symmetry": "B3g", "area_percent_of_strongest": null, "kinetic_energy_and_motion": "Nb 90%"}, {"frequency_cm-1": 320, "symmetry": "Ag", "area_percent_of_strongest": null, "kinetic_energy_and_motion": "Nb 66%, O 23%"}, {"frequency_cm-1": 332, "symmetry": "B3g", "area_percent_of_strongest": null, "kinetic_energy_and_motion": "O 95%; bends VO₄ groups"}, {"frequency_cm-1": 333, "symmetry": "B2g", "area_percent_of_strongest": null, "kinetic_energy_and_motion": "O 58%, Nb 31%"}, {"frequency_cm-1": 348, "symmetry": "B1g", "area_percent_of_strongest": null, "kinetic_energy_and_motion": "O 82%; bends VO₄ groups"}, {"frequency_cm-1": 354, "symmetry": "Ag", "area_percent_of_strongest": null, "kinetic_energy_and_motion": "O 80%; bends VO₄ groups"}, {"frequency_cm-1": 355, "symmetry": "B1g", "area_percent_of_strongest": null, "kinetic_energy_and_motion": "O 84%; bends VO₄ groups"}, {"frequency_cm-1": 359, "symmetry": "B2g", "area_percent_of_strongest": null, "kinetic_energy_and_motion": "O 71%, Nb 20%; bends VO₄ groups"}, {"frequency_cm-1": 368, "symmetry": "Ag", "area_percent_of_strongest": null, "kinetic_energy_and_motion": "O 67%, V 21%; bends VO₄ groups"}, {"frequency_cm-1": 370, "symmetry": "B3g", "area_percent_of_strongest": null, "kinetic_energy_and_motion": "O 74%, V 26%; bends VO₄ groups"}, {"frequency_cm-1": 383, "symmetry": "B2g", "area_percent_of_strongest": null, "kinetic_energy_and_motion": "O 53%, Nb 32%, V 16%; bends VO₄ groups"}, {"frequency_cm-1": 390, "symmetry": "Ag", "area_percent_of_strongest": null, "kinetic_energy_and_motion": "O 78%, V 21%; bends VO₄ groups"}, {"frequency_cm-1": 427, "symmetry": "B2g", "area_percent_of_strongest": null, "kinetic_energy_and_motion": "O 49%, V 47%; bends VO₄ groups"}, {"frequency_cm-1": 692, "symmetry": "Ag", "area_percent_of_strongest": null, "kinetic_energy_and_motion": "O 57%, V 39%; stretches V–O antisymmetrically"}, {"frequency_cm-1": 742, "symmetry": "B2g", "area_percent_of_strongest": null, "kinetic_energy_and_motion": "O 64%, V 34%; stretches V–O antisymmetrically"}, {"frequency_cm-1": 755, "symmetry": "Ag", "area_percent_of_strongest": null, "kinetic_energy_and_motion": "O 67%, V 31%; stretches V–O antisymmetrically"}, {"frequency_cm-1": 768, "symmetry": "B3g", "area_percent_of_strongest": null, "kinetic_energy_and_motion": "O 61%, V 37%; stretches V–O antisymmetrically"}, {"frequency_cm-1": 779, "symmetry": "B1g", "area_percent_of_strongest": null, "kinetic_energy_and_motion": "O 62%, V 36%; stretches V–O antisymmetrically"}, {"frequency_cm-1": 956, "symmetry": "B2g", "area_percent_of_strongest": null, "kinetic_energy_and_motion": "O 95%; stretches V–O"}, {"frequency_cm-1": 1003, "symmetry": "Ag", "area_percent_of_strongest": null, "kinetic_energy_and_motion": "O 99%; stretches V–O symmetrically"}, {"frequency_cm-1": 1029, "symmetry": "B2g", "area_percent_of_strongest": null, "kinetic_energy_and_motion": "O 84%, V 16%; stretches V–O antisymmetrically"}], "optical_modes_by_where_symmetry_allows_them": {"Raman": "11Ag + 7B1g + 11B2g + 7B3g", "infrared": "13B1u + 9B2u + 13B3u", "neither Raman nor infrared": "10Au"}, "mean_electronic_permittivity": 4.83}, "structure": {"cell": {"a": 11.901, "b": 5.557, "c": 6.983}, "sites": [["Nb", "4c", 0.0588, 0.25, 0.1564], ["V", "4c", 0.346, 0.25, 0.9704], ["O", "4a", 0, 0, 0], ["O", "4c", 0.2045, 0.25, 0.0285], ["O", "4c", 0.4235, 0.25, 0.1773], ["O", "8d", 0.1237, 0.5012, 0.3425]], "relaxed_in": "r²SCAN", "starting_structure": "a calculated one from the Materials Cloud three-dimensional crystals database, as copied in the data set Massive Atomic Diversity"}, "ground_state": {"method": "r²SCAN", "program": "dft", "energy_above_hull_meV_per_atom": 0, "magnetic_order": "none"}, "notes_on_the_results": {"notes": ["By the unsettled areas, the line of largest area, at 768 cm⁻¹ and of symmetry B3g, has an efficiency of 733 × 10⁻⁹ per cm and steradian, and 15% of the area of all the lines. Together, they have 4812 × 10⁻⁹ per cm and steradian.", "The line at 302 cm⁻¹ is 84% as strong as the strongest, so a small error could make them change places.", "No strongest line or area counts as a value, since the structure is unstable as calculated.", "In the vibration at 768 cm⁻¹, with the largest move of an atom taken as 0.1 Å, the first-order changes of length include −0.15 to +0.15 Å for V–O (1.69 to 1.73 Å long, and changing most at 1.69) and −0.09 to +0.09 Å for Nb–O (1.90 to 2.06 Å long, and changing most at 2.06).", "With a least direct gap of only 2.38 eV in r²SCAN, the Raman strengths are rough, and in our test a gap of 1.2 eV gave ZnO the wrong strongest line. They grow fast as a gap narrows, so any error in the gap shows in them, and a laser of 2.33 eV that is near the real gap, or above it, gives other strengths, by resonance.", "An imaginary frequency means that in r²SCAN the crystal would distort along that vibration. Moving the atoms along the vibration at 38i cm⁻¹ would lower the space group to P2_12_12_1.", "An imaginary mode, Au at 38i cm⁻¹, isn't Raman-active, and so isn't among the lines.", "Its harmonic spectrum, by frozen waves, has a mode of 38i cm⁻¹ at Γ, so the crystal may distort at 0 K, and all of this is for the undistorted structure."]}, "run_times": {"this_property": ["r²SCAN DFPT Γ-point phonons, permittivity and Born charges with their ground state (28 atoms, 36 k-points, further k-points of its own for the field's response): 2.6 min on 16 vCPUs (AMD EPYC).", "r²SCAN DFPT Γ-point phonons with their ground state (28 atoms, 120 k-points): 3.3 min on 16 vCPUs (AMD EPYC).", "r²SCAN DFPT Raman tensors and χ⁽²⁾ with their ground state (28 atoms, 32 k-points, further k-points of its own for the field's response): 3.8 min on 16 vCPUs (AMD EPYC).", "Together these used 2.6 vCPU-hours."]}}